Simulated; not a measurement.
{"material": "amorphous SiO₂/largely crystalline HfO₂ with an oxide layer of 50% Ca and 50% Pr", "family": "dipole layers between amorphous silica and largely crystalline hafnia", "design": {"dopant": "Pr", "codopant": "Ca", "share": 50}, "added_cations_1e14_per_cm2": {"Ca": 3.63, "Pr": 3.63}, "method": "Learned potentials made this structure. NEP89 quenched the two films, and PET-MAD relaxed them, and then, with every mass set to 25 u, melted the middle of the stack at 5000 K, held it at 3200 K for 4.5 ps, cooled it to 1400 K in 9 ps and then to 100 K, and relaxed it. r²SCAN in our DFT code at 500 eV (PAW, Γ point, dipole correction) then relaxed it for up to 12 steps, towards 0.12 eV/Å. Atoms tagged 0 stayed where the potentials put them, and those tagged 2 moved as one body. The undoped stacks' and crystalline oxides' values were calculated beforehand in our DFT code, with the same PAW files. A threshold shift is the vacuum step of a blank, which is the same stack with a layer of HfO₂, less this stack's. The learned potential is poor for open 4f shells, so it melted La in place of Pr, and only the DFT relaxation tells the two apart. There Pr is trivalent, with its 4f electrons held in the core, so their levels are left out of the gap.", "check_against_measurements": "This method missed its check: for six elements, differences between mean shifts were 0.32 V off, where 0.25 was allowed and predicting no change gives 0.44. That supports a large change's direction, and not its size. The other quantities are unchecked. No measured shift was compared for Ca. No measured shift was compared for Pr.", "limits": "There is no silicon channel, gate metal or fixed charge, and the layer was put at the interface by hand. The potentials have no explicit long-range electrostatics. PET-MAD's energies favour large dipoles more than r²SCAN's do, so it probably exaggerates differences between layers. The slab's free faces can set its gap. The melt's height is fixed by an assumed volume for each oxide, which the added thickness mostly repeats.", "note": "This is one small glass. Its step scatters from glass to glass by 0.6 to 1.2 V, depending on the layer, so only the mean of many is a prediction. A state's shares are as our DFT code divides it among the atoms, and another division would give other shares.", "caution": "Some of these results are doubtful; see the notes after them.", "zero_of_the_shifts": "The blank only adds HfO₂ to HfO₂, which should shift nothing, yet its vacuum step lies 0.26 ± 0.05 V from that of the stack with no layer, for an unknown cause. So the zero of these shifts is unsure by about that much, and those from the blank were mostly more negative than the measured ones.", "threshold_shift_of_all_cells_V": {"mean": -0.807, "standard_error": 0.086, "cells": 125, "mean_from_the_stack_with_no_layer": -0.549}, "r2SCAN": {"vacuum_step_hafnia_less_silica_eV": -0.829, "slab_gap_eV": 4.148, "highest_filled_state_shares": {"O": 0.96, "Si": 0.0, "Hf": 0.04, "Pr": 0.01, "Ca": 0.0}, "lowest_empty_state_shares": {"O": 0.49, "Si": 0.03, "Hf": 0.1, "Pr": 0.26, "Ca": 0.12}, "threshold_shift_V": -0.867, "largest_force_left_eV_per_angstrom": 0.1, "dopants": {"Ca": {"effective_coordination_number": 4.97, "oxygen_bond_angstrom": 2.372, "share_of_its_oxygens_on_Si": 0.68, "share_of_its_oxygens_on_Hf": 0.42}, "Pr": {"effective_coordination_number": 5.61, "oxygen_bond_angstrom": 2.411, "share_of_its_oxygens_on_Si": 0.41, "share_of_its_oxygens_on_Hf": 0.68}}, "Si_O_Si_bridges": 42, "oxygens_on_one_Si": 12, "O_O_bonds": 0}, "structure_from_the_learned_potentials": {"cell_angstrom": [10.5, 10.5, 29.0], "elements": "O O O O O Si Si O O O O O O O Si O O Si O O O Si Si Si Si O O Si O O O Si O Si O O O O O O O Si O O O Si O Si O O Si Si O O Si O Si O O Si Si O O O Si O Si O O Si O Si O O O O Hf Hf O Hf Hf O O O O O O O O Hf O O Hf Hf O Hf O Hf Hf O O O Hf O Hf Hf O Hf O Hf O O O O Hf O Hf Hf O Hf O Hf O Hf O O O O O O O O O O O O O O O Hf Hf Hf O O O O O Pr Ca Pr Ca O Ca Pr O O Pr O O O O Ca", "tags": "000100001100000111100001011101001111100100100110101111101101001110011110211212212211111222212122211111211222112122121222111211122212112221212112111111111111111111", "positions_angstrom": [[8.595, 2.858, 5.226], [7.49, 2.323, 7.536], [4.572, 2.184, 7.821], [3.104, 7.057, 12.336], [8.938, 7.068, 8.478], [7.246, 3.088, 6.127], [4.482, 1.883, 6.232], [7.182, 4.684, 6.41], [6.399, 1.612, 10.107], [3.002, 5.123, 10.211], [0.291, 10.341, 7.891], [3.583, 8.041, 5.774], [9.866, 8.601, 6.184], [5.073, 6.066, 6.338], [10.054, 2.414, 5.828], [10.48, 3.94, 11.46], [0.775, 8.362, 12.195], [4.926, 1.826, 9.41], [0.889, 5.983, 13.262], [5.875, 2.416, 5.547], [7.478, 7.368, 6.376], [3.532, 6.531, 6.378], [8.811, 2.454, 8.458], [4.448, 7.253, 11.474], [6.568, 6.095, 6.913], [8.958, 3.79, 9.307], [0.504, 0.488, 12.32], [6.162, 2.202, 14.241], [2.935, 6.519, 7.899], [2.062, 7.964, 14.51], [10.207, 0.818, 5.49], [3.209, 9.513, 6.362], [7.359, 1.426, 14.986], [0.708, 9.734, 11.327], [6.483, 3.804, 14.066], [5.075, 5.709, 11.345], [8.996, 1.145, 9.362], [2.65, 5.409, 5.565], [6.499, 6.269, 8.534], [4.434, 3.105, 10.277], [4.184, 0.282, 5.986], [2.167, 3.931, 6.106], [0.714, 5.478, 9.329], [8.343, 9.506, 8.003], [10.048, 2.59, 7.438], [7.797, 6.664, 9.566], [5.689, 1.569, 12.779], [9.527, 10.202, 8.9], [8.707, 5.752, 10.611], [0.786, 3.398, 5.402], [0.645, 5.243, 14.714], [4.058, 4.392, 11.189], [9.974, 9.477, 10.272], [4.119, 8.179, 10.164], [1.698, 7.373, 13.052], [2.064, 4.099, 7.74], [3.385, 9.522, 9.555], [2.048, 9.801, 10.41], [1.741, 9.798, 5.766], [10.004, 4.743, 10.149], [8.673, 8.107, 7.208], [3.147, 9.31, 7.964], [4.221, 0.402, 9.727], [3.459, 3.911, 12.599], [6.999, 8.522, 11.992], [3.262, 2.797, 5.701], [2.335, 5.307, 8.811], [7.233, 7.82, 10.538], [7.127, 10.121, 11.763], [6.848, 1.231, 11.644], [7.954, 8.203, 13.238], [0.245, 10.005, 6.3], [3.918, 2.785, 23.707], [0.025, 8.219, 18.098], [2.417, 1.356, 18.239], [1.476, 2.784, 23.768], [3.862, 0.927, 19.587], [2.626, 4.534, 23.342], [9.126, 8.033, 21.753], [8.883, 1.176, 19.616], [0.037, 6.283, 22.243], [9.167, 9.789, 23.704], [5.128, 6.297, 20.033], [10.215, 1.091, 18.059], [2.065, 1.82, 15.158], [10.338, 6.354, 20.089], [5.029, 4.641, 17.969], [9.166, 2.788, 23.706], [6.725, 2.786, 23.76], [2.625, 1.033, 23.341], [6.406, 1.036, 21.942], [5.486, 8.071, 12.408], [7.872, 4.535, 23.335], [3.517, 0.761, 16.153], [1.476, 9.782, 23.766], [0.039, 2.785, 22.237], [9.128, 1.042, 21.75], [6.461, 9.7, 18.423], [1.021, 10.16, 18.5], [5.122, 9.798, 20.091], [9.593, 9.048, 15.366], [5.958, 6.522, 16.056], [2.625, 8.032, 23.343], [4.99, 8.103, 18.088], [1.164, 6.074, 18.507], [5.287, 6.286, 22.233], [6.401, 4.536, 21.944], [7.872, 8.035, 23.335], [2.609, 9.66, 19.654], [0.768, 8.253, 16.044], [3.878, 1.036, 21.756], [2.226, 7.159, 17.22], [6.725, 6.286, 23.759], [3.918, 9.788, 23.713], [8.988, 8.023, 19.583], [3.877, 8.04, 21.756], [3.784, 7.997, 19.686], [7.875, 1.036, 23.333], [1.154, 1.035, 21.952], [0.041, 9.783, 22.237], [7.812, 6.342, 19.693], [8.898, 4.52, 19.518], [7.711, 2.854, 19.476], [5.288, 2.785, 22.234], [4.422, 9.85, 15.356], [7.68, 4.806, 17.672], [10.166, 2.808, 20.141], [1.152, 4.536, 21.956], [1.478, 6.283, 23.774], [3.921, 6.286, 23.71], [7.598, 0.755, 17.96], [6.726, 9.786, 23.761], [2.262, 4.308, 18.461], [10.308, 9.842, 20.122], [9.123, 4.542, 21.751], [3.874, 4.54, 21.753], [9.167, 6.285, 23.715], [4.634, 2.753, 20.033], [1.154, 8.03, 21.954], [6.336, 6.237, 18.129], [5.287, 9.786, 22.238], [3.865, 4.621, 19.583], [4.934, 0.711, 17.868], [6.403, 8.037, 21.944], [4.863, 2.269, 15.341], [7.794, 9.675, 19.91], [2.04, 4.71, 15.328], [8.055, 7.278, 15.405], [8.825, 0.057, 13.749], [0.934, 2.916, 17.057], [4.043, 7.827, 15.946], [8.186, 1.92, 12.182], [4.317, 4.468, 14.735], [1.4, 2.65, 13.022], [10.241, 4.706, 18.016], [1.844, 9.862, 16.647], [6.629, 2.73, 17.319], [2.604, 6.394, 19.884], [10.349, 6.351, 15.632], [10.232, 3.918, 14.393], [7.628, 8.087, 17.785], [8.483, 3.995, 12.756]]}, "structure_after_r2SCAN": {"cell_angstrom": [10.5, 10.5, 29.0], "elements": "O O O O O Si Si O O O O O O O Si O O Si O O O Si Si Si Si O O Si O O O Si O Si O O O O O O O Si O O O Si O Si O O Si Si O O Si O Si O O Si Si O O O Si O Si O O Si O Si O O O O Hf Hf O Hf Hf O O O O O O O O Hf O O Hf Hf O Hf O Hf Hf O O O Hf O Hf Hf O Hf O Hf O O O O Hf O Hf Hf O Hf O Hf O Hf O O O O O O O O O O O O O O O Hf Hf Hf O O O O O Pr Ca Pr Ca O Ca Pr O O Pr O O O O Ca", "tags": "000100001100000111100001011101001111100100100110101111101101001110011110211212212211111222212122211111211222112122121222111211122212112221212112111111111111111111", "positions_angstrom": [[8.595, 2.858, 5.226], [7.49, 2.323, 7.536], [4.572, 2.184, 7.821], [3.099, 7.16, 11.906], [8.938, 7.068, 8.478], [7.246, 3.088, 6.127], [4.482, 1.883, 6.232], [7.182, 4.684, 6.41], [6.442, 1.525, 9.924], [2.969, 5.015, 10.199], [0.291, 10.341, 7.891], [3.583, 8.041, 5.774], [9.866, 8.601, 6.184], [5.073, 6.066, 6.338], [10.054, 2.414, 5.828], [10.503, 3.928, 11.328], [0.725, 8.369, 12.179], [4.946, 1.868, 9.378], [1.083, 5.909, 12.987], [5.875, 2.416, 5.547], [7.478, 7.368, 6.376], [3.532, 6.531, 6.378], [8.811, 2.454, 8.458], [4.556, 7.347, 11.284], [6.568, 6.095, 6.913], [8.929, 3.837, 9.24], [0.581, 0.536, 12.179], [6.174, 2.424, 13.938], [2.935, 6.519, 7.899], [2.273, 7.877, 14.242], [10.207, 0.818, 5.49], [3.209, 9.513, 6.362], [7.387, 1.686, 14.714], [0.732, 9.717, 11.272], [6.54, 4.004, 13.743], [5.149, 5.81, 11.13], [9.031, 1.156, 9.364], [2.65, 5.409, 5.565], [6.499, 6.269, 8.534], [4.646, 3.212, 10.223], [4.184, 0.282, 5.986], [2.167, 3.931, 6.106], [0.712, 5.535, 9.281], [8.343, 9.506, 8.003], [10.048, 2.59, 7.438], [7.792, 6.668, 9.555], [5.704, 1.711, 12.529], [9.527, 10.202, 8.9], [8.712, 5.766, 10.599], [0.786, 3.398, 5.402], [0.813, 5.321, 14.498], [4.174, 4.468, 11.122], [9.969, 9.464, 10.257], [4.372, 8.338, 10.008], [1.796, 7.35, 12.796], [2.064, 4.099, 7.74], [3.431, 9.584, 9.525], [2.078, 9.651, 10.38], [1.741, 9.798, 5.766], [9.999, 4.776, 10.07], [8.673, 8.107, 7.208], [3.147, 9.31, 7.964], [4.087, 0.548, 9.769], [3.604, 4.016, 12.543], [7.006, 8.583, 11.917], [3.262, 2.797, 5.701], [2.335, 5.307, 8.811], [7.236, 7.854, 10.483], [7.122, 10.173, 11.677], [6.89, 1.275, 11.476], [8.02, 8.284, 13.102], [0.245, 10.005, 6.3], [3.969, 2.949, 23.16], [0.122, 8.347, 17.609], [2.457, 1.521, 17.801], [1.527, 2.948, 23.221], [3.929, 1.07, 19.099], [2.676, 4.697, 22.795], [9.177, 8.197, 21.207], [8.952, 1.337, 19.086], [0.088, 6.447, 21.697], [9.217, 9.952, 23.157], [5.156, 6.452, 19.454], [10.261, 1.204, 17.509], [2.11, 1.998, 14.814], [10.386, 6.505, 19.563], [5.038, 4.802, 17.382], [9.217, 2.952, 23.159], [6.775, 2.95, 23.214], [2.675, 1.197, 22.794], [6.456, 1.2, 21.396], [5.505, 8.103, 12.36], [7.922, 4.699, 22.788], [3.6, 0.952, 15.717], [1.527, 9.946, 23.22], [0.09, 2.949, 21.691], [9.179, 1.206, 21.203], [6.526, 9.865, 17.961], [1.112, 10.34, 18.021], [5.176, 9.957, 19.564], [9.768, 9.206, 15.015], [6.005, 6.673, 15.568], [2.676, 8.196, 22.797], [5.126, 8.286, 17.578], [1.274, 6.216, 18.081], [5.338, 6.45, 21.687], [6.452, 4.7, 21.397], [7.923, 8.198, 22.789], [2.671, 9.837, 19.196], [0.902, 8.43, 15.657], [3.929, 1.2, 21.209], [2.542, 7.537, 17.164], [6.776, 6.45, 23.212], [3.969, 9.952, 23.166], [9.047, 8.185, 19.066], [3.927, 8.203, 21.21], [3.731, 8.102, 19.047], [7.926, 1.2, 22.786], [1.204, 1.198, 21.405], [0.091, 9.947, 21.69], [7.854, 6.513, 19.184], [8.956, 4.707, 18.988], [7.79, 3.041, 18.982], [5.338, 2.949, 21.688], [4.482, 10.134, 14.765], [7.736, 5.008, 17.135], [10.257, 2.966, 19.565], [1.202, 4.7, 21.409], [1.529, 6.447, 23.227], [3.972, 6.45, 23.163], [7.649, 0.922, 17.504], [6.777, 9.95, 23.215], [2.3, 4.427, 18.07], [10.356, 10.01, 19.58], [9.174, 4.705, 21.204], [3.925, 4.703, 21.207], [9.217, 6.449, 23.168], [4.751, 2.907, 19.481], [1.204, 8.194, 21.408], [6.354, 6.397, 17.641], [5.338, 9.95, 21.691], [3.933, 4.754, 19.082], [4.991, 0.852, 17.372], [6.454, 8.2, 21.398], [4.908, 2.516, 15.04], [7.855, 9.819, 19.428], [2.163, 4.93, 15.263], [8.245, 7.324, 15.158], [8.875, 0.19, 13.539], [0.984, 3.065, 16.69], [4.235, 8.121, 15.455], [8.229, 1.969, 11.986], [4.488, 4.785, 14.723], [1.55, 2.721, 12.726], [10.302, 4.913, 17.504], [1.995, 10.018, 16.179], [6.655, 2.894, 16.899], [2.636, 6.468, 19.535], [10.513, 6.513, 15.291], [10.427, 3.963, 14.256], [7.728, 8.254, 17.29], [8.591, 4.013, 12.665]]}, "notes_on_the_results": {"known_limit": "Where our DFT code holds a lanthanide's 4f shell in the core, it uses pslibrary's PAW files with an added f projector. That projector was set by agreement with VASP, so a repeat in VASP isn't wholly independent. "}, "run_times": ["melt and quench of 2 cells with the learned potential PET-MAD, 64 runs (162 atoms): 2,072 to 5,404 s each on 4 vCPUs (AMD EPYC, Intel Xeon).", "r²SCAN relaxation in our DFT code, 126 runs (162 atoms): 146 to 1,388 s each on 16 vCPUs (AMD EPYC, Intel Xeon).", "HSE06 single point in our DFT code, 4 runs (162 atoms): 453 to 1,267 s each on 16 vCPUs (AMD EPYC, Intel Xeon)."]}